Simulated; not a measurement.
{"property": "hyperfine couplings of a paramagnetic defect, as ESR and ENDOR would see them", "host": "Hf₀.₅Zr₀.₅O₂ in hafnia's polar orthorhombic form, with Hf and Zr in alternate (001) planes", "formula": "HfZrO4", "defect": "W on a site of Hf next to an interstitial O", "symbol": "W_Hf–O_i", "charge": 1, "spin_S": "1/2", "method": "Every coupling is calculated by DFT, and not measured, in the plane-wave PAW program VASP 6.6.1 (a patched build), with the tensors as in Szász, Hornos, Marsman and Gali (Phys. Rev. B 88, 075202). Each is under its method's name: the screened hybrid HSE06; DD-PBE0, an unscreened hybrid with a share of 1/ε∞ = 0.205 of exact exchange (with ε∞ from r²SCAN in our DFT code); the meta-GGA r²SCAN; or the GGA PBEsol. With less exact exchange a trapped carrier tends to spread further. The cell has 144 sites, on r²SCAN's lattice from our DFT code, with the Γ point alone, a cutoff of 400 eV and the PAW files Hf_sv, O, W_sv_GW and Zr_sv_GW. The starting structure and the spin came from an earlier search over sites, shapes and spins, in r²SCAN and HSE06 in our DFT code. HSE06 relaxed it at that spin, aiming at forces under 0.05 eV/Å. Each method was then made self-consistent at that one structure and spin, from HSE06's orbitals. The contact term includes VASP's perturbative term for the core's polarisation at O, which VASP finds with a GGA's potential in every method. It leaves out the frozen core's polarisation at Hf, W and Zr. No quadrupole coupling is given for Hf, as the field gradient there depends too much on the PAW file or on spin–orbit coupling. The calculation is scalar-relativistic, with no spin–orbit coupling, and so has no g shift and no orbital term. It has no vibrations either. Nuclear spins, moments and abundances are from EasySpin's table, after Stone (IAEA INDC(NDS)-0658 and 0650).", "lab_check": "For transition-metal guests' own nuclei, the method missed its check against 28 measured couplings: HSE06's median error in a coupling's size was 39%, with 8 within 30%. DD-PBE0's was 39%, r²SCAN's 51% and PBEsol's 48%. Even the 16 d³ and d⁵ ions of V to Fe, which have little orbital moment, were all too small in size in HSE06, by 30 to 57%. The 5 d⁷ and d⁸ ions of Co, Ni and Cu, whose orbital term is left out, were all too large, by 15 to 216%. For nuclei other than transition-metal guests' own, the method passed its check against 73 measured couplings of 45 centres: HSE06's median error in a coupling's size was 7%, with 65 within 30%. DD-PBE0's was 7%, r²SCAN's 10% and PBEsol's 19%. HSE06's median error in 16 measured quadrupole couplings' sizes was 8%, and 58 of 71 centres had the point group of their source's model. Signs weren't checked, and many of the measured values were read from abstracts or from others' tables. Another 8 measured centres have no finished calculation.", "known_error": "In tests in HSE06 on a few centres, the largest coupling of the atom with the most spin changed by up to 7% in a cell twice as large (5 centres, in SiC, AlN, Si₃N₄ and HfO₂), by up to 3% with a higher cutoff and finer grids (9 centres), and by under 1% when relaxed further (10). In the first two of those tests, weaker couplings changed by up to 11% and 6%. All of those were at the Γ point. For five more centres in smaller cells of InGaZnO₄, In₂O₃ and ZnO, three of them at a mean-value point, the higher cutoff and finer grids changed none by over 4%. In narrower gaps the spin reaches further, and the errors are larger: for Se⁺ in Si, in PBEsol, 512 sites on a mesh changed the nearest Si's coupling by about 20%, and a weaker one by over a factor of two. Each PAW file was tested on a few small radicals or free ions, against all-electron X2C in PySCF in the same functional, with the coupling's operator by our own code. Each isotope below has VASP's error in a for the worst test with s-like spin, and for the worst with pure p or d spin, whose a comes from polarisation alone, where there was such a test. Those errors are percentages of the all-electron HSE06 value, and a positive one lies on the side away from zero. With p or d spin, much of r²SCAN's and PBEsol's difference from HSE06 in a is this error in the core's treatment, so b and the atoms' spins compare the functionals more fairly. The field gradients weren't tested in that way. Quadrupole couplings of B, Zn, Ga, Ge and In may be somewhat off. Searching 61 defects again, with three times the random moves, found a lower state at 7 of their 183 stable charges (4%).", "definitions": "Couplings are for H = S·A·I, with the state's whole spin S, and include the sign of the isotope's magnetic moment. The isotropic part a is the contact term. The axial part b is half of the dipolar principal value of largest size, so an axial tensor has a + 2b along its axis and a − b across it. At g = 2, 28.0 MHz splits a line by 1 mT. Vzz is the electric field gradient's principal value of largest size, and η is |Vxx − Vyy|/|Vzz|. In the methods other than HSE06, b and Vzz are from the principal values whose axes lie nearest to HSE06's. An atom's spin is the net spin, in electrons, of all the space that is nearer to it than to any other atom, so a vacancy's is shared among its neighbours. The parts by angular momentum are those within its PAW sphere, which misses much of a diffuse orbital and can take in some of a neighbour's. Places are in Å from the defect's middle. They and the axes are in the Cartesian frame of the primitive cell below. A small v is a vacancy.", "notes": ["In the search this charge was never the lowest, at any Fermi level in the gap, so it would be seen only out of equilibrium, as after light or irradiation.", "No a is given in r²SCAN for W. In the other methods it may be well off too, through the PAW file. ", "A small a of Zr is rough, and wasn't used in finding the point group. The couplings were calculated with VASP's fine grid doubled. "], "structure_in_HSE06": {"in_words": "One O lies between the sites, with 1 W at 1.95 Å, 4 O at 1.97 to 2.53 Å and 2 Zr at 2.31 to 2.53 Å. One W lies 0.31 Å from a 7-fold site of Hf, with 7 O at 1.91 to 2.10 Å. Those two atoms are 1.95 Å apart. Of the host's other atoms, these have drawn together: Zr–O from 3.45 to 2.46 Å. Of the host's other atoms, these have drawn apart: Zr–O from 2.16 to 3.05 Å.", "atoms_as_element_x_y_z_spin": ["O -0.33 0.15 -1.08 0.60", "W 0.61 0.77 0.51 -0.03", "O -0.27 -0.92 0.57 0.36", "O -0.76 1.83 1.32 0.00", "O 2.18 -0.05 -0.23 0.00", "O 1.01 0.02 2.26 0.00", "O 1.28 2.14 -0.85 0.01", "O 1.75 2.18 1.55 0.00", "Zr 0.13 -1.73 -2.34 -0.01", "O -1.49 2.34 -1.17 0.01", "O 1.08 -0.12 -3.10 0.02", "O -1.64 -0.75 -3.05 0.00", "Zr -2.48 0.92 -2.18 0.00", "O -3.01 -0.08 -0.34 0.00"]}, "spin_on_all_atoms_by_element": {"HSE06": {"Hf": 0.0, "O": 1.03, "W": -0.03, "Zr": 0.0}, "DD-PBE0": {"Hf": 0.0, "O": 1.03, "W": -0.03, "Zr": 0.0}, "r²SCAN": {"Hf": 0.0, "O": 1.03, "W": -0.03, "Zr": 0.01}, "PBEsol": {"Hf": 0.0, "O": 1.01, "W": -0.02, "Zr": 0.01}}, "isotopes": {"¹⁷O": {"I": "5/2", "γ/2π_MHz/T": -5.774, "Q_barn": -0.0256, "natural_abundance_percent": 0.038, "tests_on_radicals": {"with s-like spin": {"all_electron_a_in_HSE06_MHz": -275, "VASP's_error_percent": {"HSE06": 3, "r²SCAN": 15, "PBEsol": 6}}, "with pure p spin": {"all_electron_a_in_HSE06_MHz": -58.8, "VASP's_error_percent": {"HSE06": 5, "r²SCAN": 69, "PBEsol": 19}}, "VASP's_error_in_b_in_HSE06_percent": 2}}, "¹⁸³W": {"I": "1/2", "γ/2π_MHz/T": 1.796, "natural_abundance_percent": 14.31, "tests_on_radicals": {"with pure d spin": {"all_electron_a_in_HSE06_MHz": -355, "VASP's_error_percent": {"HSE06": 28, "r²SCAN": 46, "PBEsol": 16}}}}, "⁹¹Zr": {"I": "5/2", "γ/2π_MHz/T": -3.975, "Q_barn": -0.176, "natural_abundance_percent": 11.22, "tests_on_radicals": {"with pure d spin": {"all_electron_a_in_HSE06_MHz": 241, "VASP's_error_percent": {"HSE06": 16, "r²SCAN": 58}}, "with s-like spin": {"all_electron_a_in_HSE06_MHz": -255, "VASP's_error_percent": {"HSE06": -12, "r²SCAN": -9, "PBEsol": -10}}, "VASP's_error_in_b_in_HSE06_percent": 0}}, "¹⁷⁷Hf": {"I": "7/2", "γ/2π_MHz/T": 1.728, "Q_barn": 3.37, "natural_abundance_percent": 18.6, "tests_on_radicals": {"with pure d spin": "none", "with s-like spin": {"all_electron_a_in_HSE06_MHz": 511, "VASP's_error_percent": {"HSE06": 10, "r²SCAN": 10, "PBEsol": 12}}, "VASP's_error_in_b_in_HSE06_percent": -7}}}, "about_the_shells": "No symmetry was imposed on the runs. The approximate point group has those of the crystal's operations that keep the nearby atoms within 0.07 Å (0.2 Å in a flexible network, if its bonds match), and the main spins and their couplings within 15%, in HSE06 or on a mesh if one was run. Spins and tensors are averaged over it, since the supercell and its k-point often have less symmetry than the defect. Where they split like nuclei by more than that, the group found is too low. A shell is the nuclei of one element that lie about as far from the defect's middle and whose principal values match within about 5% of the largest, by symmetry or by chance. Its values are their mean, and its place, neighbours and axis are those of one of them. Only the defect's own atoms, those with the most spin and the most strongly coupled are given, and none that lies nearly as close to the defect's image in the next cell. The values are for one frozen structure, whose spin can be gathered on fewer atoms than ESR finds. A real centre that hops or tunnels between like distortions shows their average, and one on another of the host's sites may differ.", "approximate_point_group": "C1", "shells": [{"nucleus": "¹⁷O", "count": 1, "role": "the defect's own and the one with the most spin in HSE06", "place_Å": "-0.33 0.15 -1.08", "neighbours": "1 W at 1.95 Å, 1 O at 1.97 Å and 2 Zr at 2.31 to 2.53 Å", "spin_on_each_atom": {"HSE06": 0.6, "DD-PBE0": 0.587, "r²SCAN": 0.564, "PBEsol": 0.511}, "spin_in_its_sphere_in_HSE06": {"s": 0.01, "p": 0.523}, "isotropic_a_MHz": {"HSE06": -51.0, "DD-PBE0": -45.9, "r²SCAN": -80.1, "PBEsol": -29.4}, "core's_part_of_a_in_HSE06_MHz": 87.4, "axial_b_MHz": {"HSE06": -98.4, "DD-PBE0": -96.3, "r²SCAN": -92.7, "PBEsol": -81.6}, "principal_values_in_HSE06_MHz": [-248, 48.3, 46.5], "axis_of_b_in_HSE06": "-0.21 -0.67 0.71", "quadrupole_coupling_eQVzz/h_MHz": {"HSE06": -7.04, "DD-PBE0": -6.79, "r²SCAN": -6.26, "PBEsol": -5.16}, "η_in_HSE06": 0.74}, {"nucleus": "¹⁷O", "count": 1, "role": "the defect's own", "place_Å": "-0.27 -0.92 0.57", "from_the_nearest_atom_with_the_most_spin_Å": 1.97, "neighbours": "1 W at 1.91 Å, 1 O at 1.97 Å, 1 Hf at 2.18 Å and 1 Zr at 2.46 Å", "spin_on_each_atom": {"HSE06": 0.358, "DD-PBE0": 0.359, "r²SCAN": 0.359, "PBEsol": 0.351}, "spin_in_its_sphere_in_HSE06": {"s": 0.011, "p": 0.313}, "isotropic_a_MHz": {"HSE06": -70.1, "DD-PBE0": -65.8, "r²SCAN": -83.1, "PBEsol": -49.9}, "core's_part_of_a_in_HSE06_MHz": 52.5, "axial_b_MHz": {"HSE06": -59.8, "DD-PBE0": -59.9, "r²SCAN": -59.6, "PBEsol": -56.2}, "principal_values_in_HSE06_MHz": [-190, -11.3, -9.25], "axis_of_b_in_HSE06": "0.15 -0.33 0.93", "quadrupole_coupling_eQVzz/h_MHz": {"HSE06": 4.28, "DD-PBE0": 4.25, "r²SCAN": 4.05, "PBEsol": 3.88}, "η_in_HSE06": 0.94}, {"nucleus": "¹⁸³W", "count": 1, "role": "the defect's own", "place_Å": "0.61 0.77 0.51", "from_the_nearest_atom_with_the_most_spin_Å": 1.95, "neighbours": "7 O at 1.91 to 2.10 Å", "spin_on_each_atom": {"HSE06": -0.03, "DD-PBE0": -0.028, "r²SCAN": -0.027, "PBEsol": -0.021}, "spin_in_its_sphere_in_HSE06": {"s": -0.012, "p": -0.001, "d": -0.03, "f": -0.001}, "isotropic_a_MHz": {"HSE06": -32.6, "DD-PBE0": -30.0, "PBEsol": -26.8}, "axial_b_MHz": {"HSE06": 1.06, "DD-PBE0": 1.04, "r²SCAN": 1.04, "PBEsol": 1.02}, "principal_values_in_HSE06_MHz": [-34.2, -33.0, -30.4], "axis_of_b_in_HSE06": "-0.64 0.75 -0.15"}, {"nucleus": "¹⁷O", "count": 1, "place_Å": "1.08 -0.12 -3.10", "from_the_nearest_atom_with_the_most_spin_Å": 2.48, "neighbours": "2 Zr at 2.02 to 2.16 Å and 1 Hf at 2.09 Å", "spin_on_each_atom": {"HSE06": 0.022, "DD-PBE0": 0.023, "r²SCAN": 0.028, "PBEsol": 0.034}, "spin_in_its_sphere_in_HSE06": {"s": 0.001, "p": 0.02}, "isotropic_a_MHz": {"HSE06": -4.85, "DD-PBE0": -4.61, "r²SCAN": -6.01, "PBEsol": -3.6}, "core's_part_of_a_in_HSE06_MHz": 3.34, "axial_b_MHz": {"HSE06": -4.27, "DD-PBE0": -4.42, "r²SCAN": -5.17, "PBEsol": -5.76}, "principal_values_in_HSE06_MHz": [-13.4, -0.63, -0.53], "axis_of_b_in_HSE06": "-0.63 0.30 0.72", "quadrupole_coupling_eQVzz/h_MHz": {"HSE06": 2.21, "DD-PBE0": 2.14, "r²SCAN": 1.98, "PBEsol": 1.72}, "η_in_HSE06": 0.43}, {"nucleus": "¹⁷O", "count": 1, "place_Å": "1.28 2.14 -0.85", "from_the_nearest_atom_with_the_most_spin_Å": 2.57, "neighbours": "1 W at 2.04 Å, 2 Zr at 2.15 to 2.34 Å and 1 Hf at 2.49 Å", "spin_on_each_atom": {"HSE06": 0.013, "DD-PBE0": 0.013, "r²SCAN": 0.015, "PBEsol": 0.017}, "spin_in_its_sphere_in_HSE06": {"s": 0.001, "p": 0.012}, "isotropic_a_MHz": {"HSE06": -3.22, "DD-PBE0": -3.17, "r²SCAN": -3.82, "PBEsol": -3.34}, "core's_part_of_a_in_HSE06_MHz": 1.98, "axial_b_MHz": {"HSE06": -3.02, "DD-PBE0": -3.06, "r²SCAN": -3.26, "PBEsol": -3.36}, "principal_values_in_HSE06_MHz": [-9.27, -0.43, 0.05], "axis_of_b_in_HSE06": "0.66 0.75 0.02", "quadrupole_coupling_eQVzz/h_MHz": {"HSE06": -2.98, "DD-PBE0": -2.92, "r²SCAN": -2.81, "PBEsol": -2.53}, "η_in_HSE06": 0.28}, {"nucleus": "¹⁷O", "count": 1, "place_Å": "-1.49 2.34 -1.17", "from_the_nearest_atom_with_the_most_spin_Å": 2.48, "neighbours": "1 Hf at 1.97 Å and 2 Zr at 2.01 to 2.08 Å", "spin_on_each_atom": {"HSE06": 0.011, "DD-PBE0": 0.012, "r²SCAN": 0.015, "PBEsol": 0.018}, "spin_in_its_sphere_in_HSE06": {"p": 0.01}, "isotropic_a_MHz": {"HSE06": -2.82, "DD-PBE0": -2.77, "r²SCAN": -3.5, "PBEsol": -2.46}, "core's_part_of_a_in_HSE06_MHz": 1.71, "axial_b_MHz": {"HSE06": -2.4, "DD-PBE0": -2.49, "r²SCAN": -2.84, "PBEsol": -3.22}, "principal_values_in_HSE06_MHz": [-7.62, -0.5, -0.34], "axis_of_b_in_HSE06": "-0.69 0.73 0.03", "quadrupole_coupling_eQVzz/h_MHz": {"HSE06": 1.1, "DD-PBE0": 1.07, "r²SCAN": 1.0, "PBEsol": 0.87}, "η_in_HSE06": 0.65}, {"nucleus": "⁹¹Zr", "count": 1, "place_Å": "0.04 -1.80 2.85", "from_the_nearest_atom_with_the_most_spin_Å": 4.4, "neighbours": "8 O at 2.13 to 2.46 Å", "spin_on_each_atom": {"HSE06": 0.011, "DD-PBE0": 0.012, "r²SCAN": 0.012, "PBEsol": 0.016}, "spin_in_its_sphere_in_HSE06": {"p": 0.001, "d": 0.005}, "isotropic_a_MHz": {"HSE06": 1.15, "DD-PBE0": 1.53, "r²SCAN": 1.31, "PBEsol": 2.88}, "axial_b_MHz": {"HSE06": -2.54, "DD-PBE0": -2.61, "r²SCAN": -2.76, "PBEsol": -2.89}, "principal_values_in_HSE06_MHz": [-3.93, 3.73, 3.66], "axis_of_b_in_HSE06": "0.07 -0.26 0.96", "quadrupole_coupling_eQVzz/h_MHz": {"HSE06": 15.3, "DD-PBE0": 15.2, "r²SCAN": 14.8, "PBEsol": 14.5}, "η_in_HSE06": 0.45}, {"nucleus": "¹⁷⁷Hf", "count": 1, "place_Å": "-2.27 -1.79 0.44", "from_the_nearest_atom_with_the_most_spin_Å": 3.14, "neighbours": "7 O at 2.02 to 2.25 Å", "spin_on_each_atom": {"HSE06": -0.004, "DD-PBE0": -0.004, "r²SCAN": -0.004, "PBEsol": -0.003}, "spin_in_its_sphere_in_HSE06": {"d": -0.004}, "isotropic_a_MHz": {"HSE06": -3.39, "DD-PBE0": -2.93, "r²SCAN": -2.84, "PBEsol": -1.25}, "axial_b_MHz": {"HSE06": -0.14, "DD-PBE0": -0.14, "r²SCAN": -0.15, "PBEsol": -0.22}, "principal_values_in_HSE06_MHz": [-3.67, -3.36, -3.15], "axis_of_b_in_HSE06": "-0.34 -0.53 0.78"}], "agreement_between_methods": {"about": "Each is against HSE06. The overlap is 1 − Σ|s − s′|/Σ(|s| + |s′|) over all atoms, and is 1 where their spins are the same. The counts and the mean are over the shells above that have a principal value of 5 MHz or more in HSE06, and the mean is of the changes' sizes, in the principal value whose axis lies nearest to that of HSE06's largest. DD-PBE0 has nearly HSE06's share of exact exchange in this host, so their agreement is little test.", "DD-PBE0": {"overlap_of_the_atoms'_spins": 0.99, "shells_with_the_same_sign_of_a": "6 of 6", "same_strongest_shell": true, "mean_change_in_the_largest_principal_value_percent": 3}, "r²SCAN": {"overlap_of_the_atoms'_spins": 0.97, "shells_with_the_same_sign_of_a": "5 of 5", "same_strongest_shell": true, "mean_change_in_the_largest_principal_value_percent": 14}, "PBEsol": {"overlap_of_the_atoms'_spins": 0.91, "shells_with_the_same_sign_of_a": "6 of 6", "same_strongest_shell": true, "mean_change_in_the_largest_principal_value_percent": 15}}, "host_crystal": {"space_group": "Pc", "primitive_cell_Å": ["0.0000 5.0511 0.0000", "-0.0077 0.0000 5.0781", "5.2654 0.0000 -0.0080"], "supercell_matrix": [[-2, 1, -1], [1, -2, -1], [-1, -2, 1]], "nearest_image_Å": 12.5}, "run_times": ["a rough start in PBEsol or PBEsol+U, an HSE06 relaxation, and the couplings in HSE06 and then in the three other methods, in VASP (145 atoms): 8,073 s on 16 vCPUs (Intel Xeon)."]}